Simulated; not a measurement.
{"formula": "Ba7Ti(BO3)6", "space_group": "R-3", "property": "band gap under pressure", "method": {"name": "r²SCAN, from cells of slightly less and more volume with the shape and atoms relaxed, at 0 K", "program": "dft", "known_error": "In our tests of r²SCAN on nine mostly stiff crystals without moments, the gap's dE/d ln V was on average 1.0 eV from the measured one and its dE/dP 7 meV per GPa, though a soft crystal's error per GPa can be many times that."}, "notes": ["The remaining notes are on the crystal's structure and ground state.", "In a wide-gap oxide of Ti, V, Nb, Ta, Mo or W, the gap in r²SCAN is typically 0 to 15% below the measured edge of absorption, by our tests."], "values": {"gap_slope_with_pressure_meV_per_GPa": 24.8, "gap_slope_with_log_volume_eV": -1.64, "least_direct_gap_slope_with_log_volume_eV": -1.68, "hydrostatic_bulk_modulus_GPa": 66.2}, "structure": {"cell": {"a": 13.055, "c": 9.579}, "sites": [["Ba", "3a", 0, 0, 0], ["Ba", "18f", 0.0403, 0.4707, 0.3031], ["Ti", "3b", 0, 0, 0.5], ["B", "18f", 0.0595, 0.1908, 0.2521], ["O", "18f", 0.0079, 0.2544, 0.2098], ["O", "18f", 0.0362, 0.1411, 0.388], ["O", "18f", 0.0386, 0.8633, 0.1707]], "relaxed_in": "r²SCAN", "starting_structure": "a guess, made by putting other elements into another crystal's structure, and relaxing or resizing it with learned potentials"}, "ground_state": {"method": "r²SCAN", "program": "dft", "energy_above_hull_meV_per_atom": 0, "band_gap_eV": 3.07, "magnetic_order": "none"}, "notes_on_the_results": {"notes": ["With 2% less and more volume (steps of 0.02 in ln V), and the shape and atoms relaxed, the pressure changes by +1.41 and −1.23 GPa, which is a bulk modulus of 66.2 GPa. Each 1% of volume changes a by 0.43% and c by 0.13%.", "The r²SCAN gap changes by +32 meV when squeezed and by −33 meV when stretched, so dE/d ln V is −1.64 eV and dE/dP is 24.8 meV per GPa.", "The least direct gap changes by +33 meV when squeezed and by −34 meV when stretched, so its dE/d ln V is −1.68 eV and its dE/dP is 25.4 meV per GPa."]}, "run_times": {"this_property": ["r²SCAN relaxation in a fixed cell, 5 runs (32 atoms, 100 k-points): from 17 s (3 steps) to 36 s (6 steps) on 16 vCPUs (AMD EPYC), summing to 2.1 min.", "r²SCAN single point with band energies, 3 runs (32 atoms, 3×3×3 k-mesh, bands at 31 k-points): 10 to 12 s each on 16 vCPUs (AMD EPYC), summing to 33 s.", "Together these used 43 vCPU-minutes."]}}